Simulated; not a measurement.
{"formula": "TaMoN", "space_group": "P4/nmm", "property": "lattice thermal conductivity", "of": {"temperature_K": 300}, "method": {"name": "the phonons' Boltzmann equation with three-phonon, four-phonon and isotope scattering but none by electrons, and wave-like tunnelling between branches, on forces from r²SCAN", "program": "The DFT code, phono3py 4.13 and FourPhonon 1.3, with our own scripts for the force constants", "known_error": "In our test on six metals, against the lattice's part in published calculations that have the electrons' scattering, three came within 15% and three were about 2 to 4 times too high, and four carbides and nitrides that we checked for their high values were 4 to 9 times too high."}, "notes": ["The crystal is taken as perfectly ordered, and any mixing of its elements on one kind of site, as in a solid solution, would usually lower the conductivity, and greatly if their masses differ widely.", "The conductivity is a mean over directions, for the perfect lattice as it is at 0 K, whether or not that survives to this temperature.", "The force constants were fitted to the forces in 108 randomly displaced supercells, without the long-range forces of Born charges, which need a gap.", "In r²SCAN the crystal has no gap, or one of under 0.1 eV. Heat that electrons carry, which is most of a good metal's, is left out, and so is their scattering of phonons. In our test, InAs, InSb and black phosphorus, whose calculated gaps are under 0.1 eV, came within 13% of their measured conductivities. Cu, TiC and θ-TaN came within 15% of the lattice's part in published calculations that have that scattering, but W was 4 times as high. Al was about 2 to 3.5 times as high as published even without it. TiN, HfN, TaC and NbC, which were checked for their high values, were 4 to 9 times as high as published lattice parts.", "The strongest bonds set the cubic forces' share, which says little of a loosely held atom.", "The carriers' medians are weighted by the heat that each mode carries, and that of the free path needn't be the product of the other two. These medians follow whichever modes still carry the heat, so more scattering can raise them.", "The carriers' speed along a direction is only its part that way, and the figures that name no direction are of the mean.", "Branches are counted from the lowest at each wavevector.", "The phonons' mesh has 2,023 wavevectors, and a listed mode's share of the heat is that of all its equivalent wavevectors together. The modes nearest Γ also stand for the longer waves that the mesh misses, so their shares, and those of the lowest frequencies, depend on the mesh.", "The grains' walls are taken to scatter every phonon.", "The heat capacity and the diffusivity too are the vibrations' alone.", "The supercells' electrons are smeared by 0.2 eV, which weakens any anomaly that comes from the Fermi surface.", "Wavevectors q are in the reciprocal axes of the conventional cell.", "The values leave out spin–orbit coupling."], "structure": {"origin_choice": 2, "cell": {"a": 3.077, "c": 7.813}, "sites": [["Ta", "2c", 0.25, 0.25, 0.1663], ["Mo", "2c", 0.25, 0.25, 0.597], ["N", "2c", 0.25, 0.25, 0.8768]], "relaxed_in": "r²SCAN", "starting_structure": "a measured one from the Crystallography Open Database"}, "values": {"conductivity_W_per_m_K": 42, "conductivity_by_axis_W_per_m_K": {"a": 53, "b": 53, "c": 20}, "isotopically_pure_conductivity_W_per_m_K": 51, "conductivity_in_100_nm_grains_W_per_m_K": 22, "lattice_thermal_diffusivity_mm2_per_s": 15, "isochoric_heat_capacity_MJ_per_m3_K": 2.74, "heat_carriers": {"median_free_path_nm": 88, "median_speed_km_per_s": 2.7, "median_lifetime_ps": 33, "percent_of_heat_capacity_that_carries_half_the_heat": 4.4}, "heat_carriers_along_the_best_direction": {"median_speed_km_per_s": 2.1, "median_lifetime_ps": 31, "percent_of_heat_capacity_that_carries_half_the_heat": 2.9}, "heat_carriers_along_the_worst_direction": {"median_speed_km_per_s": 2.5, "median_lifetime_ps": 42, "percent_of_heat_capacity_that_carries_half_the_heat": 0.47}, "frequency_below_which_heat_is_carried_cm-1": {"50%": 119, "90%": 201}, "percent_of_heat_by_frequency_cm-1": {"0 to 25": 4, "25 to 50": 8, "50 to 75": 8, "75 to 100": 15, "100 to 125": 20, "125 to 150": 12, "150 to 175": 14, "175 to 200": 8, "200 to 225": 4, "225 to 250": 1, "over 250": 5}, "percent_of_heat_by_branch": {"1": 18, "2": 14, "3": 17, "4": 9, "5": 10, "6": 7, "7 to 18": 24}, "modes_that_carry_the_most_heat": [{"branch": 3, "at": "q = (1/17, 0, 1/7)", "equivalent_wavevectors": 8, "frequency_cm-1": 52, "speed_km_per_s": 5.8, "lifetime_ps": 76, "percent_of_heat": 2.1}, {"branch": 1, "at": "q = (1/17, 0, 0)", "equivalent_wavevectors": 4, "frequency_cm-1": 21, "speed_km_per_s": 3.4, "lifetime_ps": 340, "percent_of_heat": 1.9}, {"branch": 3, "at": "q = (1/17, 0, 0)", "equivalent_wavevectors": 4, "frequency_cm-1": 40, "speed_km_per_s": 6.3, "lifetime_ps": 90, "percent_of_heat": 1.8}, {"branch": 3, "at": "q = (2/17, 1/17, 1/7)", "equivalent_wavevectors": 16, "frequency_cm-1": 95, "speed_km_per_s": 5.5, "lifetime_ps": 34, "percent_of_heat": 1.3}, {"branch": 3, "at": "q = (2/17, 0, 1/7)", "equivalent_wavevectors": 8, "frequency_cm-1": 85, "speed_km_per_s": 5.8, "lifetime_ps": 51, "percent_of_heat": 1.2}, {"branch": 1, "at": "q = (0, 0, 1/7)", "equivalent_wavevectors": 2, "frequency_cm-1": 20, "speed_km_per_s": 3.3, "lifetime_ps": 430, "percent_of_heat": 1.1}, {"branch": 2, "at": "q = (0, 0, 1/7)", "equivalent_wavevectors": 2, "frequency_cm-1": 20, "speed_km_per_s": 3.3, "lifetime_ps": 430, "percent_of_heat": 1.1}, {"branch": 2, "at": "q = (1/17, 1/17, 0)", "equivalent_wavevectors": 4, "frequency_cm-1": 29, "speed_km_per_s": 3.4, "lifetime_ps": 200, "percent_of_heat": 0.9}], "heat_capacity_weighted_anharmonic_linewidth_percent_of_frequency": 0.24, "cubic_forces_at_classical_thermal_displacements_percent_of_harmonic": 11, "four_phonon_percent_of_heat_carrying_phonons_scattering": 8, "tunnelling_percent_of_conductivity": 0}, "ground_state": {"method": "r²SCAN", "program": "dft", "energy_above_hull_meV_per_atom": 19, "magnetic_order": "none"}, "notes_on_the_results": {"notes": ["The conductivity would be 13% higher without four-phonon scattering, and 7% lower in the relaxation-time approximation.", "Our own correction for the longest sound waves, which phono3py's mesh samples poorly, gives 6% of the conductivity.", "A separate calculation of its harmonic spectrum, by frozen waves, found no imaginary mode at its own wavevectors."]}, "run_times": {"this_property": ["Drawing of randomly displaced supercells: 1 s on 4 vCPUs (AMD EPYC).", "r²SCAN single point, 92 runs: from 7 s (24 atoms, 54 k-points) to 28 s (30 atoms, 100 k-points) on 16 vCPUs (AMD EPYC), summing to 20 min.", "r²SCAN single point, 20 runs (18 atoms, 72 k-points): 15 to 22 s each on 4 vCPUs (AMD EPYC), summing to 6.0 min.", "phono3py and FourPhonon, phonon Boltzmann transport with three-phonon scattering and randomly sampled four-phonon processes, after a fit of force constants to given forces (6 atoms, 2,023 three-phonon q-points): 5.4 min on 16 vCPUs (AMD EPYC).", "Together these used 7.2 vCPU-hours."]}}